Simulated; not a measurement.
{"formula": "Ru2SeS3", "space_group": "P2_1", "property": "electronic permittivity and Born charges", "method": {"name": "HSE06 perturbation theory, with the ions held, on the structure from r²SCAN", "program": "dft", "known_error": "In our tests of HSE06 on 19 crystals without moments, the electronic permittivity was typically 2% from the measured one, and at worst 35% too low."}, "notes": ["The indices and the reflectance, at normal incidence, hold well below the gap and above the vibrations, and the polarisability is by Clausius and Mossotti's relation. A single permittivity is a mean over directions, and the single index and the reflectance follow from the mean electronic permittivity. The principal indices are listed lowest first, and the birefringence is their spread.", "Tensors have x along a and y in the plane of a and b, and a Born tensor is that of the atom at its site's listed position, with a row for each direction of the field. An element's sites are numbered in the structure's order.", "The structure's stability wasn't tested in HSE06."], "caution": "Some of these results are doubtful; see the notes after them.", "structure": {"cell": {"a": 5.72, "b": 5.721, "c": 5.724, "beta": 90.69}, "sites": [["Ru", "2a", -0.0001, 0, 0.2594], ["Ru", "2a", 0.4925, 0.5082, 0.2515], ["Se", "2a", 0.1172, 0.8889, 0.8667], ["S", "2a", 0.1155, 0.6205, 0.3681], ["S", "2a", 0.3869, 0.1188, 0.3642], ["S", "2a", 0.3878, 0.3928, 0.8591]], "relaxed_in": "r²SCAN", "starting_structure": "a calculated one from the Materials Project"}, "values": {"electronic_permittivity": 12.3, "refractive_index": 3.5, "principal_refractive_indices": [3.479, 3.499, 3.526], "birefringence": 0.048, "reflectance_below_the_gap": 0.309, "electronic_polarisability_Å3_per_formula_unit": 17.7, "electronic_permittivity_tensor": [[12.3, 0, -0.2], [0, 12.2, 0], [-0.2, 0, 12.3]], "born_charges_e": [{"site": "Ru1", "mean": -3.35, "tensor": [[-3.3, -0.59, 0.11], [-0.18, -3.35, 0.46], [0.49, 0.08, -3.41]]}, {"site": "Ru2", "mean": -3.09, "tensor": [[-3.16, 0.45, -0.21], [0.13, -3.09, 0.58], [-0.56, 0.23, -3.03]]}, {"site": "Se", "mean": 1.94, "tensor": [[1.92, -0.31, 0.23], [-0.22, 1.98, -0.28], [0.37, -0.24, 1.91]]}, {"site": "S1", "mean": 1.53, "tensor": [[1.5, 0.29, 0.21], [0.17, 1.49, 0.33], [0.31, 0.08, 1.59]]}, {"site": "S2", "mean": 1.53, "tensor": [[1.56, -0.3, -0.24], [-0.24, 1.46, 0.33], [-0.24, 0.22, 1.56]]}, {"site": "S3", "mean": 1.46, "tensor": [[1.49, 0.38, -0.09], [0.13, 1.52, -0.35], [-0.37, -0.22, 1.38]]}]}, "ground_state": {"method": "r²SCAN", "program": "dft", "energy_above_hull_meV_per_atom": 25, "magnetic_order": "none"}, "notes_on_the_results": {"notes": ["Where the gap without exact exchange is narrow or closed, as it is here, HSE06's electronic permittivity can be far off.", "The remaining notes are on the crystal's structure and ground state.", "At its size, the gap in r²SCAN is typically 20 to 40% too narrow, by our tests, and can be under half the real one."]}, "run_times": {"this_property": ["HSE06 single point (12 atoms, 48 k-points): 38 s on 16 vCPUs (Intel Xeon).", "HSE06 DFPT permittivity and Born charges with their ground state (12 atoms, 48 k-points, further k-points of its own for the field's response): 2.5 min on 16 vCPUs (Intel Xeon).", "Together these used 50 vCPU-minutes."]}}